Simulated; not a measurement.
{"film": "TiSi2", "face": "C54-TiSi₂(131)", "precursor": "TiBr4", "co_reactants": ["SiH4", "H2"], "about": "A calculated cycle of thermal atomic layer deposition (ALD), in growth on one face of the film itself, so it says nothing of nucleation on another material. Its values are calculated, and use a measurement only where they say so. The precursor and the process may never have been tried, and volatility wasn't calculated. * marks an adsorbed species, (g) a gas and (s) a solid. Formulas show which atoms are joined, and no multiple bonds.", "caveat": "In rev-vdW-DF2's tests of this slab with Cl, CO and an adatom, a finer k-mesh than the energies' moved an energy of adsorption by up to 0.01 eV (0.8%), a wider cell (where the site was the same) by 0.008 eV (0.5%), and more held layers by 0.01 eV (0.7%), where the percentages are of those energies' mean size. By rev-vdW-DF2's static energies this ending would take up more Si even at the film's Si-poor limit, so a lone fragment here binds to a face that would probably be partly covered. The film is taken to be this form of the crystal, though it may grow in another, or be amorphous.", "series": ["Thermal ALD on C54-TiSi₂(131) with SiH4 and then H2, in which the metal's precursor changes", "Thermal ALD on C54-TiSi₂(131) from TiBr4, in which the co-reactant changes", "Thermal ALD from TiBr4 and SiH4 and then H2, in which the film or its face changes"], "conditions": "TiBr4 at 10 Pa for 2 s, then SiH4 at 100 Pa for 10 s, then H2 at 100 Pa for 10 s, each followed by 5 s in vacuum.", "method": {"slab": "The slab was cut from the crystal at rev-vdW-DF2's lattice (a = 4.805, b = 8.267, c = 8.541 Å), and is 7.5 Å thick, with its lowest 50% of atoms held and Si and Ti outermost. In rev-vdW-DF2 its surface energy is 10% above that of the lowest face that was tried, (111), at chemical potentials midway between those of the film's equilibria with its two neighbouring solids.", "dft": "Plane-wave PAW DFT in our DFT code. Each adsorbed fragment and each step was calculated alone on a slab about 11 to 14 Å wide. Learned potentials proposed poses and paths, and rev-vdW-DF2 gave the structures and the adsorbates' harmonic vibrations. r²SCAN+rVV10, optB88-vdW and RPBE are single points on those. optB88-vdW is close kin to rev-vdW-DF2, so their agreement shows little. RPBE has no dispersion, and can leave a molecule unbound on those structures, which acts as a false barrier to its landing, so its kinetics means little for bulky precursors.", "network": "The steps were listed by rule: the loss of each ligand, the scissions of small fragments, chosen transfers of H and of ligands, and the ways to volatile products. A step outside that list may be faster. A metal complex or silane that any of our cycles doses is taken only in the pose in which it lands, even where a step makes it on the face. Some have a form that is lower by 0.2 to about 2 eV, so such a step can be far too slow.", "rates": "Harmonic transition-state theory, on the adsorbates' own modes less a saddle's lowest, with those under 50 cm⁻¹ raised to that, and ideal gases with their full entropy. There's no tunnelling, and equivalent paths count once. Diffusion and a molecule's landing in its adsorbed state are assumed to have no barrier. An atom joins or leaves a solid, with no barrier, as a bare adatom. On a flat face a lone one usually lies well above the solid, so the last ligand may leave more easily at a real step or island. A metal atom can also do so with one of the face's O, as at a kink, and in a further run with one halogen. Either can give etching, which may or may not be real. Where DFT's layers of a compound film's own elements, or of Al or Zn, gather into islands, atoms also pass straight between those and the solids, which can speed etching as well as growth, though a step's values are a lone adatom's. Other atoms first have to leave theirs.", "simulation": "Our own mean-field rate equations, with 15 sites a nm² and nothing fitted to measurements, ran from the clean face for up to 100 cycles. Residues can go on building up for thousands, so even a growth that isn't marked as still changing may later fall, or stop. By-products never return, one with a metal, Si or B but no C or H leaves no faster than its vapour pressure in that functional allows (where it isn't also a reactant, and the calculated solids and 100 Pa of O2 can make it up; RPBE's is often many powers of ten above the others', and can give false etching), and the face keeps its structure. In a cycle, residues stay on top and block the face, and a solid that their chemical potentials favour is only noted. The precursor was also run by itself, on the steps that all its cycles on this face share, and once more with its metal's carbides, nitrides, oxides and phosphides free to grow and one atomic layer of the film within reach. Any carbon of its own can also become graphite, with no barrier, in a third such run, and in no other. In those three its own O, and its N except on a nitride, are crowded as its other fragments are. No other solid has a surface of its own, so the model can miss the growth of an oxide that ends a real window. The cycles ended sooner only where they repeated exactly, or were very slow to integrate. Any others are marked as still changing if their deposit varied by over 5% plus 0.005 atoms a nm² in the last 30, unless they swing. A swing's mean can depend on the time steps. The metal and each calculated compound of the film's two elements can grow, with no barrier to nucleation or to mixing, though a bare metal atom reaches a compound only through its pure solid, and one atomic layer of the earlier film can react in each cycle, or in the whole of a reactant's run by itself. Many windows rest on that depth. Si or B that nothing takes up stays adsorbed, so its dose limits itself by assumption. Bare foreign adatoms that are under 1e-20 a site name no solid, unless the face also holds islands of them, or bare carbon chains.", "crowding": "A fragment's binding weakens as in DFT's layers of it, or of one with the same two or more atoms other than H, and steeply beyond the densest, which a small cell can make too sharp for a large ligand. Any other, and NH3, is raised by the layer's spreading pressure times its van der Waals footprint, and if it's volatile by at most its binding. Any attraction in DFT's layers is left out, unless single atoms gather into islands. A gas with a calculated vapour pressure counts as volatile above 1e-4 Pa, a sharp switch that can itself start or stop the growth. Only this cycle's own layers lend their curves, so another cycle on this face may crowd the same fragment differently. A molecule that may lie on top of the layer takes almost no room, so one that evaporates slowly can pile up past a layer. A metal complex's saddle is raised as its reactants are, and any other by the mean of its two sides. There are no hydrogen bonds between unlike species, so NH3 and H2O are hindered too much. In 5678 of our rev-vdW-DF2 calculations of a fragment or a saddle in a layer of another, made after this rule was chosen, the mean rise was 0.52 eV, and 0.80 eV by this rule, whose mean error was 0.50 eV (77% of the rises' mean size). 40% of those layers were of O, CO, Cl or F, and 75% on pure metals. A full layer can jam, since a step's products need their whole size in it, which can give a false lack of growth. Growth can be very sensitive to those sizes: making one residue 7% smaller cut one cycle's a hundredfold, and giving fragments that differ only in H their own sizes, in place of one, moved some onsets by over 200 K, in several functionals alike. The model also assumes that H crowds only H, that bare metal atoms crowd only each other, that a co-reactant's own O, N, halogen, Si, B, Al or Zn species crowd only each other (but for O beside a halide or oxide precursor), and that all the rest crowd each other. In DFT's layers those groups do crowd each other. The assumption stands in for a real layer's defects and for reactions on top of it, so the groups' amounts can add up to more than a real face holds. One further run has a single group."}, "checks_against_measurements": ["This model missed our pass mark against published processes (70% of each outcome right, and temperatures within 50 K, better than guessing their median and 75% in order). So did an earlier version, whose cases guided its changes. It ran at its own doses, on flat faces, and is fitted to no case, but wasn't built blind to any. Growth counted, self-limited or not, at any temperature that the paper tried, unless one foreign solid stayed favoured. The figures are rev-vdW-DF2's. Its new cases are too few for a pass. Of 6 processes that grew the metal, it grew it in 3, but all of those are just old cases with one more dose. In 6 that grew an oxide or a nitride, it grew no metal, but nothing else either. For 7 precursors, its temperatures of decomposition were a mean 219 K from the published ones (42% of the absolute temperature; +162 K with its sign), or 120 K (23%; +40 K) if their carbon can become graphite, against 85 K for guessing their median. Many of the published ones are only upper bounds, and one is disputed. On the old cases, which are no test of the changes, it grew the metal in 19 of the 24 that did (RPBE in 4, and rev-vdW-DF2 in 2 if every adsorbate crowds every other), and wrongly in 3 of the 11 that didn't. It was off by 78 K (16%; +58 K) in 18 lowest reported temperatures of growth, against 47 K for guessing, and by 267 K (50%; +255 K) in 8 of decomposition, or 126 K (24%; +37 K) with graphite, against 86 K. Temperatures outside 50 to 650 °C count as those ends, and without graphite 9 of the 15 precursors didn't decompose below 650 °C. Most of the processes that grew the metal burn the ligands of Ru, Rh or Ir, and none confirms the model's growth from a chloride, or of a silicide or an aluminide.", "The model also missed our pass mark on published processes for Co, Cu, Ni, Pt, W and four nitrides, with no silicide or aluminide among them. They were listed beforehand, but the model was then changed after runs on closely related cycles, and a few weren't calculated. In rev-vdW-DF2 it grew the metal in 13 of 15 that did (7 if every adsorbate crowds every other, and 4 in RPBE), though two of those were only a Cu precursor's own decomposition. The count stayed at 13 until more of nitrogen's steps were added, which made it 14, but that came after these results had been seen, so the gain is no test. It grew the metal in just 2 of 12 more that had been set aside as poorer tests. It grew a conducting nitride in 2 of 10 that did, and only from 450 °C. Of 28 that gave an oxide, another nitride or nothing, it wrongly grew the conductor in 11 (4 with that crowding), and nothing in 14. With O₂ or O₃ as the only co-reactant, all 12 processes of Co, Cu, Ni and W really gave oxides, but it gave the metal in 7. It was off by a mean 122 K (23% of the absolute temperature; +89 K with its sign) in 11 lowest reported temperatures of growth, most of all on the nitrides, against 79 K for guessing their median. In 11 temperatures of decomposition, many only bounds and none on Cu or Ni, it was off by 264 K (51%; +264 K), or 135 K (26%; +84 K) with graphite, against 66 K. Those figures count as 650 °C the 2 that didn't grow below that, and the 7 that didn't decompose (1 with graphite).", "Against the tabulated enthalpies of 26 whole reactions of 12 precursors (halides, carbonyls and RuO₄), for each molecule of precursor, the mean absolute error was 1.57 eV (47% of the mean size) in rev-vdW-DF2, 1.59 (47%) in r²SCAN+rVV10, 1.94 (57%) in optB88-vdW and 1.76 (52%) in RPBE. Every one was too far uphill in every method, so the methods' spread doesn't show this error. VASP repeated three of them in all but RPBE, and was a further 0.05 to 0.36 eV uphill (2% to 13% of the error). In rev-vdW-DF2, 93 differences between them of over 0.3 eV (5.1 on average) were 15% off, and 95% had the right sign. So rev-vdW-DF2 missed our pass mark (0.5 eV and 15%). For 3 that burn two precursors' ligands, the mean absolute error was 5.53 eV (8.9% of the mean size) in rev-vdW-DF2, 4.46 (7.1%) in r²SCAN+rVV10, 5.67 (9.1%) in optB88-vdW and 4.88 (7.8%) in RPBE. So rev-vdW-DF2 missed our pass mark (the same).", "Against 15 barriers of small molecules on Ru, Rh, Ir and NiAl, derived from measurements (three are those of functionals that match molecular beams, one of them RPBE), the mean absolute error was 0.41 eV (46% of the mean size) in rev-vdW-DF2, 0.50 (55%) in r²SCAN+rVV10, 0.35 (39%) in optB88-vdW and 0.16 (18%) in RPBE. On average rev-vdW-DF2 put the 7 from the gas 0.56 eV (77%) too low, the 5 splittings on the surface 0.29 eV (31%) too low and the 3 recombinations 0.28 eV (22%) too high. In rev-vdW-DF2, 29 differences between them of over 0.2 eV (0.87 on average) were 58% off, and 86% had the right sign. So rev-vdW-DF2 missed our pass mark (0.2 eV and 25%, with differences under 50% off and 85% right in sign). RPBE met it. Trends between faces are barely tested. No measured case had a halogen, a precursor or a large ligand, or was on Mo or a silicide.", "Against 9 binding energies of H, O and small molecules on Ru, Rh and Ir, derived from measurements, the mean absolute error was 0.33 eV (29% of the mean size) in rev-vdW-DF2, 0.49 (43%) in r²SCAN+rVV10, 0.33 (29%) in optB88-vdW and 0.29 (25%) in RPBE. In rev-vdW-DF2, all of them were too strong. RPBE's error is mostly that of NH₃ and two alkanes, which it binds too weakly or not at all. In rev-vdW-DF2, 7 differences between them of over 0.2 eV (0.61 on average) were 25% off, and 100% had the right sign. So rev-vdW-DF2 missed our pass mark (0.2 eV and 25%, with differences under 50% off and 85% right in sign). Trends between faces are barely tested. No measured case had a halogen, a precursor or a large ligand, or was on Mo or a compound."], "this_network": {"fragments": 25, "steps": {"with a saddle": 27, "with no saddle on their lowest proposed path": 4, "with an estimated top": 1, "dropped, since a fragment of theirs falls apart by itself": 2, "left out for want of a value": 1}, "layers": 6, "left_out": ["SiH4* + Br* → SiH3* + HBr*"]}, "how_steps_are_given": "Each functional's list is the reaction energy and the barrier (electronic, in eV), and log10 of the rate constant per second at 200, 300 and 400 °C. All are for the bare face, and count from reactants that lie apart, so crowding changes them. A rate is the constant times each reactant's coverage, and a landing's is for one site at its dose's pressure. The bonds and the prefactor are rev-vdW-DF2's, and the prefactor goes with the electronic barrier at 300 °C. The lists of fastest steps rank only scissions, chosen transfers and desorption, and not additions or most other reverse steps, which may be faster.", "cycle": {"simulation": "rev-vdW-DF2's at 400 °C", "outcome": "self-limited growth", "its last cycle's balance for each Ti atom, to two figures, without traces but with side reactions, which an endless supply of gas can make huge": "1.9 TiBr4(g) + 3.5 SiH4(g) → TiSi2(s) + 0.84 TiBr3(g) + 0.14 SiBr4(g) + 1.3 SiBr2(g) + 0.083 SiH3Br(g) + 6 H2(g) + 1.6 HBr(g)", "doubt": "For its gases to leave at 400 °C, the model's crowding has to weaken their binding: TiBr3's by at least 1.9 eV. On a real face they may stay, or react in another way.", "route": "One closed route along that cycle's net flows, for one unit of TiSi2. Others run beside it, so its net reaction needn't be the balance. On balance this route takes up no H2.", "net": {"reaction": "TiBr4(g) + 4 SiH4(g) → TiSi2(s) + 2 SiBr2(g) + 8 H2(g)", "electronic energy, and free energy at 200, 300 and 400 °C with each gas at 1 bar, in eV": {"rev-vdW-DF2": [2.36, -0.72, -1.29, -1.88], "r²SCAN+rVV10": [3.25, 0.17, -0.41, -1.0], "optB88-vdW": [2.93, -0.15, -0.73, -1.32], "RPBE": [2.92, -0.16, -0.73, -1.32]}, "agreement": "The functionals agree on the sign at 300 °C, where they differ by up to 0.88 eV, or 111% of its mean size.", "by_other_methods": {"about": "Enthalpy at 298 K, partly from measurement. The gases and the solid's free atoms are in each method, in Gaussians, with rev-vdW-DF2's vibrations. The atoms condense by their elements' measured enthalpies of sublimation (CRC Handbook, 2000), and a compound forms from its elements in rev-vdW-DF2. It has no spin–orbit coupling, whose lowering of a heavy atom would put deposition further downhill. No rate or simulation uses it. Against the tabulated enthalpies of 12 reductions of gaseous halides and oxides by H₂, the mean absolute error was 0.46 eV (20% of the mean size) in ωB97M-V, 0.55 (23%) in ωB97M(2) and 0.35 (15%) in CCSD(T). So ωB97M-V missed our pass mark (0.5 eV and 15%). On the 26 reactions by which the slabs' methods were checked, the mean absolute error was 0.72 eV (21% of the mean size) in ωB97M-V, 0.85 (25%) in ωB97M(2) and 0.32 (9.4%) in CCSD(T). On the 3 that burn ligands, the mean absolute error was 1.68 eV (2.7% of the mean size) in ωB97M-V, 1.68 (2.7%) in ωB97M(2) and 0.32 (2.1%) in CCSD(T) (on the 1 that gave a value). No scored case had Rh or Ir.", "enthalpy_at_25_°C_eV": {"CCSD(T)": 2.07, "ωB97M-V": 1.44, "ωB97M(2)": 2.24}}}, "doses": [{"dose": "TiBr4", "sum": "TiBr4(g) + 3 Br* + 2 Si* → TiBr3* + 2 SiBr2(g)", "steps": [{"step": "TiBr4(g) → TiBr4*", "rev-vdW-DF2": [-3.56, 0.0, 3.6, 3.6, 3.5], "r²SCAN+rVV10": [-3.77, 0.0, 3.6, 3.6, 3.5], "optB88-vdW": [-3.51, 0.0, 3.6, 3.6, 3.5], "RPBE": [-1.71, 0.0, 3.6, 3.6, 3.5]}, {"step": "TiBr4* → TiBr3* + Br*, with no saddle by assumption", "note": "Many starts of TiBr4* fell apart as they relaxed on the learned potential PET-MAD, so the simulation lets it split and rejoin with no saddle, beside any path that has one. DFT didn't test that.", "reaction_energy_eV": {"rev-vdW-DF2": -0.84, "r²SCAN+rVV10": -0.89, "optB88-vdW": -0.96, "RPBE": -1.28}}, {"step": "Br* + Si* → SiBr*", "times": "2", "rev-vdW-DF2": [1.38, 1.52, -3.2, -0.4, 1.6], "r²SCAN+rVV10": [1.57, 1.75, -5.7, -2.4, -0.1], "optB88-vdW": [1.38, 1.51, -3.1, -0.3, 1.7], "RPBE": [1.48, 1.62, -4.3, -1.3, 0.8], "bonds_at_the_saddle": "Si–Br 3.20 Å", "log10_prefactor": 13.0}, {"step": "SiBr* + Br* → SiBr2(g)", "times": "2", "note": "No minimum was found for SiBr2*, whose pieces stand for it.", "rev-vdW-DF2": [3.42, 3.42, -18.8, -12.7, -8.4], "r²SCAN+rVV10": [3.62, 3.62, -21.0, -14.4, -9.9], "optB88-vdW": [3.43, 3.43, -19.0, -12.8, -8.5], "RPBE": [2.43, 2.43, -8.3, -4.0, -1.0], "log10_prefactor": 17.4}]}, {"dose": "SiH4", "sum": "4 SiH4(g) → 8 H2(g) + 4 Si*", "steps": [{"step": "SiH4(g) → SiH4*", "times": "4", "rev-vdW-DF2": [-1.11, 0.0, 5.2, 5.1, 5.1], "r²SCAN+rVV10": [-1.18, 0.0, 5.2, 5.1, 5.1], "optB88-vdW": [-1.02, 0.0, 5.2, 5.1, 5.1], "RPBE": [-0.44, 0.0, 5.2, 5.1, 5.1]}, {"step": "SiH4* → SiH3* + H*", "times": "4", "rev-vdW-DF2": [-0.57, 0.07, 12.8, 12.9, 13.0], "r²SCAN+rVV10": [-0.65, 0.09, 12.7, 12.8, 12.9], "optB88-vdW": [-0.52, 0.09, 12.6, 12.7, 12.8], "RPBE": [-0.57, 0.06, 12.9, 13.0, 13.0], "bonds_at_the_saddle": "Si–H 2.00 Å", "log10_prefactor": 13.5}, {"step": "SiH3* → SiH2* + H*", "times": "4", "rev-vdW-DF2": [-0.07, 0.37, 9.9, 10.6, 11.0], "r²SCAN+rVV10": [-0.07, 0.4, 9.7, 10.3, 10.8], "optB88-vdW": [-0.06, 0.36, 10.0, 10.7, 11.1], "RPBE": [-0.03, 0.41, 9.5, 10.2, 10.7], "bonds_at_the_saddle": "Si–H 2.75 Å", "log10_prefactor": 13.8}, {"step": "SiH2* → SiH* + H*", "times": "4", "rev-vdW-DF2": [0.02, 0.31, 10.5, 11.0, 11.4], "r²SCAN+rVV10": [0.13, 0.35, 10.1, 10.7, 11.1], "optB88-vdW": [0.03, 0.34, 10.2, 10.7, 11.2], "RPBE": [0.09, 0.32, 10.4, 10.9, 11.3], "bonds_at_the_saddle": "Si–H 2.15 Å", "log10_prefactor": 13.7}, {"step": "SiH* → Si* + H*", "times": "4", "rev-vdW-DF2": [-0.06, 0.19, 11.5, 11.9, 12.1], "r²SCAN+rVV10": [-0.04, 0.22, 11.2, 11.6, 11.8], "optB88-vdW": [-0.04, 0.22, 11.2, 11.6, 11.8], "RPBE": [-0.04, 0.19, 11.6, 11.9, 12.1], "bonds_at_the_saddle": "Si–H 1.98 Å", "log10_prefactor": 13.5}, {"step": "2 H* → H2*", "times": "8", "rev-vdW-DF2": [0.09, 0.53, 7.7, 8.7, 9.4], "r²SCAN+rVV10": [0.08, 0.51, 8.0, 8.9, 9.5], "optB88-vdW": [0.07, 0.58, 7.2, 8.2, 9.0], "RPBE": [0.02, 0.5, 8.0, 8.9, 9.6], "bonds_at_the_saddle": "H–H 1.12 Å", "log10_prefactor": 13.3}, {"step": "H2* → H2(g)", "times": "8", "rev-vdW-DF2": [0.39, 0.39, 10.4, 10.9, 11.3], "r²SCAN+rVV10": [0.43, 0.43, 9.9, 10.5, 11.0], "optB88-vdW": [0.38, 0.38, 10.4, 11.0, 11.3], "RPBE": [0.17, 0.17, 12.7, 12.8, 12.9], "log10_prefactor": 14.3}]}, {"dose": "H2", "sum": "TiBr3* + 2 Si* → TiSi2(s) + 3 Br*", "steps": [{"step": "TiBr3* → TiBr2* + Br*", "rev-vdW-DF2": [-0.2, 0.49, 7.2, 8.1, 8.8], "r²SCAN+rVV10": [-0.15, 0.56, 6.5, 7.5, 8.2], "optB88-vdW": [-0.21, 0.54, 6.6, 7.7, 8.4], "RPBE": [-0.21, 0.62, 5.8, 6.9, 7.7], "bonds_at_the_saddle": "Ti–Br 3.47 Å", "log10_prefactor": 12.4}, {"step": "TiBr2* → TiBr* + Br*", "rev-vdW-DF2": [0.76, 0.95, 2.6, 4.3, 5.6], "r²SCAN+rVV10": [0.83, 1.04, 1.6, 3.5, 4.9], "optB88-vdW": [0.75, 0.96, 2.4, 4.2, 5.5], "RPBE": [0.72, 0.97, 2.3, 4.1, 5.4], "bonds_at_the_saddle": "Ti–Br 3.75 Å", "log10_prefactor": 12.7}, {"step": "TiBr* → Ti* + Br*", "rev-vdW-DF2": [0.63, 0.75, 4.3, 5.7, 6.7], "r²SCAN+rVV10": [0.69, 0.79, 3.9, 5.3, 6.4], "optB88-vdW": [0.61, 0.74, 4.4, 5.8, 6.7], "RPBE": [0.63, 0.76, 4.2, 5.6, 6.6], "bonds_at_the_saddle": "Ti–Br 3.44 Å", "log10_prefactor": 12.3}, {"step": "Ti* → Ti(s)", "reaction_energy_eV": {"rev-vdW-DF2": -0.28, "r²SCAN+rVV10": -0.21, "optB88-vdW": -0.27, "RPBE": -0.27}}, {"step": "1/2 Ti(s) + Si* → 1/2 TiSi2(s)", "times": "2", "reaction_energy_eV": {"rev-vdW-DF2": -0.21, "r²SCAN+rVV10": -0.22, "optB88-vdW": -0.13, "RPBE": -0.18}}]}]}, "competing_reactions": {"fastest_steps_of_each_reactant_and_ligand": {"TiBr4*": [{"step": "TiBr4* → TiBr3* + Br*, with no saddle by assumption", "values": "as above"}, {"step": "TiBr4* → TiBr3* + Br*", "rev-vdW-DF2": [-0.84, 0.26, 9.7, 10.2, 10.6], "r²SCAN+rVV10": [-0.89, 0.33, 9.0, 9.7, 10.1], "optB88-vdW": [-0.96, 0.21, 10.3, 10.7, 11.0], "RPBE": [-1.28, 0.08, 11.6, 11.8, 11.9], "bonds_at_the_saddle": "Ti–Br 3.66 Å", "log10_prefactor": 12.5}, {"step": "TiBr4* + Si* → TiBr3* + SiBr*", "rev-vdW-DF2": [0.54, 1.06, 1.6, 3.5, 4.9], "r²SCAN+rVV10": [0.68, 1.11, 1.1, 3.2, 4.6], "optB88-vdW": [0.42, 1.05, 1.6, 3.6, 5.0], "RPBE": [0.21, 1.08, 1.4, 3.4, 4.8], "bonds_at_the_saddle": "Ti–Br 4.17 Å, Br–Si 2.84 Å", "log10_prefactor": 12.9}, {"step": "TiBr4* → TiBr4(g)", "rev-vdW-DF2": [3.56, 3.56, -19.7, -13.3, -8.8], "r²SCAN+rVV10": [3.77, 3.77, -22.0, -15.2, -10.4], "optB88-vdW": [3.51, 3.51, -19.2, -12.8, -8.4], "RPBE": [1.71, 1.71, 0.0, 3.0, 5.0], "log10_prefactor": 18.0}], "SiH4*": [{"step": "SiH4* → SiH3* + H*", "values": "as above"}, {"step": "SiH4* → SiH4(g)", "rev-vdW-DF2": [1.11, 1.11, 4.5, 6.4, 7.8], "r²SCAN+rVV10": [1.18, 1.18, 3.7, 5.8, 7.2], "optB88-vdW": [1.02, 1.02, 5.5, 7.2, 8.5], "RPBE": [0.44, 0.44, 11.6, 12.3, 12.8], "log10_prefactor": 16.2}], "H2*": [{"step": "H2* → H2(g)", "values": "as above"}, {"step": "H2* → 2 H*", "rev-vdW-DF2": [-0.09, 0.43, 8.0, 8.7, 9.1], "r²SCAN+rVV10": [-0.08, 0.42, 8.2, 8.8, 9.2], "optB88-vdW": [-0.07, 0.51, 7.2, 8.0, 8.5], "RPBE": [-0.02, 0.48, 7.6, 8.3, 8.8], "bonds_at_the_saddle": "H–H 1.12 Å", "log10_prefactor": 12.5}, {"step": "H2* + Br* → HBr* + H*", "note": "Its top is the highest of several saddles.", "rev-vdW-DF2": [1.56, 1.66, -4.7, -1.7, 0.4], "r²SCAN+rVV10": [1.61, 1.72, -5.3, -2.2, 0.0], "optB88-vdW": [1.64, 1.74, -5.6, -2.5, -0.3], "RPBE": [1.55, 1.66, -4.7, -1.7, 0.4], "bonds_at_the_saddle": "H–H 1.90 Å, H–Br 1.46 Å", "log10_prefactor": 12.9}]}, "the_precursor_alone": {"about": "One dose and purge of the precursor on the clean face at 400 °C, in rev-vdW-DF2's simulation.", "gases_given_off_less_taken_up_per_nm2": {"TiBr4(g)": -2.5, "TiBr3(g)": 0.72, "SiBr2(g)": 0.039, "SiBr4(g)": 0.008}, "left_on_each_nm2": {"Si*": 4.4, "TiBr3*": 1.8, "TiBr2*": 0.97, "Br*": 0.38}, "doubt": "For its gases to leave at 400 °C, the model's crowding has to weaken their binding: TiBr3's by at least 1.9 eV. On a real face they may stay, or react in another way.", "one_of_its_routes": "TiBr4(g) → TiBr3* + Br*", "steps": [{"step": "TiBr4(g) → TiBr4*", "values": "as above"}, {"step": "TiBr4* → TiBr3* + Br*, with no saddle by assumption", "values": "as above"}]}, "by_thermodynamics": {"about": "Each reactant's most favourable overall reaction by itself or with the film, whatever its rate, among the calculated solids and this network's gases, by rev-vdW-DF2's free energy at 300 °C.", "TiBr4": "none", "SiH4": {"reaction": "SiH4(g) → Si(s) + 2 H2(g)", "electronic energy, and free energy at 200, 300 and 400 °C with each gas at 1 bar, in eV": {"rev-vdW-DF2": [-0.24, -0.74, -0.84, -0.94], "r²SCAN+rVV10": [-0.18, -0.69, -0.78, -0.88], "optB88-vdW": [-0.2, -0.7, -0.8, -0.9], "RPBE": [0.0, -0.51, -0.6, -0.7]}, "agreement": "The functionals agree on the sign at 300 °C, where they differ by up to 0.24 eV, or 32% of its mean size."}, "H2": "none"}, "decomposition_in_the_gas": {"method": "Single points in Gaussian bases in our DFT code, on PBE0-D3(BJ) structures, for the single steps that a search with the learned potential OrbMol-v2 found likeliest. Saddles have transition-state theory's rates, and bonds that break without one a ceiling, from rejoining at every collision. The rates are for 10 Pa of the vapour in 100 Pa of N2, and are forward ones alone, so less is lost where the products rejoin. Surfaces, chains and routes of several steps aren't counted, and can be far faster. Against 5 measured rates of silanes' and aluminium alkyls' eliminations at high pressure, the rates were off by a mean factor of 18.1 in ωB97M-V, 19.8 in PBE0-D3(BJ) and 86.0 in r²SCAN-D4. As free-energy barriers, in ωB97M-V, 8 differences between them of over 0.2 eV (0.68 on average) were 29% off, and 100% had the right sign. So ωB97M-V missed our pass mark (tenfold, with differences under 50% off and 85% right in sign). No transition metal's rate was checked, nor the slowing at low pressure. These rates aren't in the simulation.", "TiBr4": {"fastest_at_400_°C": "TiBr4 → TiBr3 + Br", "doubts": ["Some of these results are doubtful; see the notes after them."], "log10 of a ceiling on the calculated channels' forward rate per second at 200, 300 and 400 °C": {"ωB97M-V": [-13.8, -9.1, -5.9], "PBE0-D3(BJ)": [-16.9, -11.6, -7.9], "r²SCAN-D4": [-20.5, -14.4, -10.3], "ωB97M(2)": [-18.9, -13.2, -9.3], "CCSD(T)": [-18.2, -12.6, -8.8]}, "notes_on_the_results": {"doubts": ["ωB97M-V's energy of TiBr4 → TiBr3 + Br is 44 kJ/mol below CCSD(T)'s 334 (both electronic), so the main value is unsure."]}}, "SiH4": {"fastest_at_400_°C": "SiH4 → SiH2 + H2", "doubts": ["This molecule is one of the check's. At 837 °C and high pressure, ωB97M-V's rate for single molecules is 7.4 times too slow."], "log10 of the calculated channels' forward rate per second at 200, 300 and 400 °C": {"ωB97M-V": [-13.9, -9.4, -6.3], "PBE0-D3(BJ)": [-14.8, -10.2, -6.9], "r²SCAN-D4": [-15.2, -10.5, -7.2], "ωB97M(2)": [-14.9, -10.2, -7.0], "CCSD(T)": [-14.4, -9.8, -6.7]}}, "H2": {"fastest_at_400_°C": "H2 → 2 H", "log10 of a ceiling on the calculated channels' forward rate per second at 200, 300 and 400 °C": {"ωB97M-V": [-39.8, -31.6, -25.8], "PBE0-D3(BJ)": [-38.0, -30.1, -24.5], "r²SCAN-D4": [-39.4, -31.3, -25.6], "ωB97M(2)": [-39.8, -31.6, -25.8], "CCSD(T)": [-40.2, -31.9, -26.1]}}}}, "simulated_growth": {"about": "Simulated every 25 °C. Growth is the metal's atoms a nm² in the last cycle, and counts from 0.15. It's unlimited, as in chemical vapour deposition, if it's over 30 or if a dose of the precursor by itself still deposits over a quarter as much after 200 to 1,900 s of it, on the shared steps, which lack any traps or routes that this cycle's add. That deposit may then still be changing, by tenfold or more. What one reactant deposits otherwise is named at about that share, and etching is a net loss of the metal. Such rates assume an endless supply of gas. Self-limited growth needn't be saturated, since the cycle may clear the residues that stop a reactant by itself. A window is where growth is self-limited, the metal's share of the deposit is within 9 at.% of the film's, the precursor doesn't go on depositing with its residues, and no foreign solid is named. One is named only if it's favoured at the end of every dose (in unlimited growth, of the precursor's), among the elements and the incomplete set of compounds, nearly all binary, that were calculated. The face also has to hold over one atom a nm² of each of its foreign elements, even if only in whole ligands, so a solid may be favoured within a window too. Of several, the one that gains most for each of its atoms is named, though another may be more stable. All four functionals put every checked deposition from a halide, a carbonyl or RuO4 too far uphill, by about half of its enthalpy's mean size, so a lack of growth, or etching, may be false even where they agree.", "doubt": "Up to 400 °C the film is etched as TiBr3 in only some functionals (400 °C in RPBE), so that may be their error. Near or below the simulated amounts of Si*, DFT's layers rebuild the face or react, so their saturation is unsure, and a real face may go on reacting. Whether rev-vdW-DF2 has a window rests on which adsorbates are assumed to crowd each other.", "rev-vdW-DF2": {"°C": [100, 150, 200, 250, 300, 350, 400], "Ti in a cycle": [0, 0, 0, 0, 0, 0.1, 0.94], "Si in a cycle": [0, 0, 0, 0, 0, 0.2, 1.9], "Ti from the precursor alone": [0, 0, 0, 0, 0, -0.16, "etches all within reach"], "at_350_°C_where_the_cycles_give_no_growth": {"left_on_each_nm2": {"Si*": 15, "TiBr3*": 2.3, "TiBr2*": 0.47, "Br*": 0.3}, "most_limiting_step": "TiBr* → Ti* + Br*, in the dose and purge of H2. Its barrier on the bare face is 0.75 eV. Made ten times faster both ways, it raises the growth a few cycles later from 0.1 to 0.41, the most of 14 tried that pile up no residue. Over the last 20 of 200 more cycles the mean growth is 0.41 with that haste, and 0.1 without. It makes a bare adatom, which real growth may not need."}}, "r²SCAN+rVV10": {"°C": [100, 150, 200, 250, 300, 350, 400], "Ti in a cycle": [0, 0, 0, 0, 0, 0, 0.16], "Si in a cycle": [0, 0, 0, 0, 0, 0.0095, 0.32], "Ti from the precursor alone": [0, 0, 0, 0, 0, -0.1, "etches all within reach"], "at_375_°C_where_the_cycles_give_no_growth": {"left_on_each_nm2": {"Si*": 15, "TiBr3*": 2.5, "TiBr2*": 0.33, "Br*": 0.14}, "most_limiting_step": "TiBr* → Ti* + Br*, in the dose and purge of H2. Its barrier on the bare face is 0.79 eV. Made ten times faster both ways, it raises the growth a few cycles later from 0.047 to 0.19, the most of 14 tried that pile up no residue. Over the last 20 of 200 more cycles the mean growth is 0.19 with that haste, and 0.047 without. It makes a bare adatom, which real growth may not need."}}, "optB88-vdW": {"°C": [100, 150, 200, 250, 300, 350, 400], "Ti in a cycle": [0, 0, 0, 0, 0, 0.044, 0.53], "Si in a cycle": [0, 0, 0, 0, 0, 0.087, 1.1], "Ti from the precursor alone": [0, 0, 0, 0, -0.0057, -0.23, "etches all within reach"], "at_350_°C_where_the_cycles_give_no_growth": {"left_on_each_nm2": {"Si*": 15, "TiBr3*": 2.5, "TiBr2*": 0.26, "Br*": 0.1}, "most_limiting_step": "TiBr* → Ti* + Br*, in the dose and purge of H2. Its barrier on the bare face is 0.74 eV. Made ten times faster both ways, it raises the growth a few cycles later from 0.044 to 0.23, the most of 14 tried that pile up no residue. Over the last 20 of 200 more cycles the mean growth is 0.23 with that haste, and 0.044 without. It makes a bare adatom, which real growth may not need."}}, "RPBE": {"outcomes": {"50 to 275 °C": "no growth of TiSi2", "400 °C": "etching", "425 to 650 °C": "etching; a dose converts or removes nearly all of the main solid within reach, so the amounts may depend on that assumed depth"}, "°C": [100, 150, 200, 250, 300, 350, 400], "Ti in a cycle": [0, 0, 0, 0, 0.31, 1.5, -0.88], "Si in a cycle": [0, 0, 0, 0.0053, 0.62, 3.1, -1.8], "Ti from the precursor alone": [0, 0, 0, -0.015, "etches all within reach", "etches all within reach", "etches all within reach"], "at_275_°C_where_the_cycles_give_no_growth": {"left_on_each_nm2": {"Si*": 14, "TiBr3*": 1.1, "TiBr2*": 1.1, "Br*": 0.68}, "most_limiting_step": "TiBr* → Ti* + Br*, in the dose and purge of H2. Its barrier on the bare face is 0.76 eV. Made ten times faster both ways, it raises the growth a few cycles later from 0.039 to 0.24, the most of 15 tried that pile up no residue. Over the last 20 of 200 more cycles the mean growth is 0.24 with that haste, and 0.039 without. It makes a bare adatom, which real growth may not need."}}, "rev-vdW-DF2, if every adsorbate crowds every other": {"50 to 425 °C": "no growth of TiSi2", "450 to 575 °C": "self-limited growth", "600 to 650 °C": "no growth of TiSi2"}}, "one_simulated_cycle": {"about": "Cycle 21 of rev-vdW-DF2's simulation at 400 °C, on each nm². Only the largest amounts are given.", "doses": [{"dose": "TiBr4", "gases_given_off_less_taken_up": {"TiBr4(g)": -1.7, "SiBr2(g)": 1.0, "TiBr3(g)": 0.79, "SiBr4(g)": 0.13}, "left_after_its_purge": {"Si*": 13, "TiBr3*": 2.5, "Br*": 0.5, "TiBr2*": 0.088}, "change_in_solids": {"TiSi2(s)": -0.068, "TiSi(s)": 0.034}}, {"dose": "SiH4", "gases_given_off_less_taken_up": {"H2(g)": 6.5, "SiH4(g)": -3.3, "SiBr2(g)": 0.14, "SiH3Br(g)": 0.078, "HBr(g)": 0.014}, "left_after_its_purge": {"Si*": 15, "TiBr3*": 2.1, "Br*": 1.0, "TiBr2*": 0.21}, "change_in_solids": {"TiSi2(s)": 0.3, "TiSi(s)": -0.035}}, {"dose": "H2", "gases_given_off_less_taken_up": {"HBr(g)": 1.5, "H2(g)": -0.77, "SiBr2(g)": 0.018}, "left_after_its_purge": {"Si*": 14, "Br*": 1.5, "TiBr3*": 1.4, "TiBr2*": 0.22}, "change_in_solids": {"TiSi2(s)": 0.7}}]}, "simulated_window_up_to_400_°C": {"rev-vdW-DF2": "375 to 400 °C", "r²SCAN+rVV10": "400 °C", "optB88-vdW": "375 to 400 °C", "RPBE": "300 to 375 °C", "agreement": "All have one, but no temperature is in all of them.", "rev-vdW-DF2, if every adsorbate crowds every other": "none", "rev-vdW-DF2, if the steps whose tops weren't found have no barrier": "375 to 400 °C", "rev-vdW-DF2, if a metal atom can join or leave the film with one halogen, as at a kink": "300 to 400 °C"}}